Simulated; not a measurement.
{"formula": "Eu6AsO12", "space_group": "R-3", "property": "plasma frequency and Fermi velocity", "method": {"name": "r²SCAN", "program": "The DFT code and BoltzTraP2 26.3.1", "known_error": "In our tests on 28 metals, its plasma frequencies missed the measured ones by 13% in the median and were mostly too high, most of all in the magnets Fe and FeSn, at 1.7 and 2.6 times the measured."}, "notes": ["BoltzTraP2 interpolated the bands from 426 irreducible k-points. The sums over the Fermi surface are at 300 K, without spin–orbit coupling. The plasma frequency is Drude's, unscreened. All electrons are taken to have one mean free path λ, which isn't calculated. Correlations that make electrons heavier are left out.", "r²SCAN puts europium's filled 4f states too high, so the real crystal may be a semiconductor, with no Fermi surface.", "These are the figures of the magnetic order that is given, and can change much with that order.", "The remaining notes are on the crystal's structure and ground state.", "r²SCAN can make the volume of a compound of divalent Eu 5% too small. It also binds trivalent Eu too weakly, by about 0.6 eV for each Eu atom beyond its usual error, in our test against measurement.", "r²SCAN can choose the wrong magnetic order in a metal."], "caution": "The crystal's structure or ground state is in some doubt; see the notes after the results.", "structure": {"cell": {"a": 9.796, "c": 9.456}, "sites": [["Eu", "18f", 0.0511, 0.2594, 0.6548], ["As", "3a", 0, 0, 0], ["O", "18f", 0.0345, 0.2273, 0.4037], ["O", "18f", 0.0436, 0.1792, 0.894]], "relaxed_in": "r²SCAN", "starting_structure": "a guess, made by putting other elements into a known structure and scaling its cell"}, "values": {"plasma_frequency_eV": 0.64, "rms_fermi_velocity_1e5_m_per_s": 0.63, "resistivity_times_mean_free_path_1e-16_ohm_m2": 82.1, "lowest_plasma_frequency_eV": 0.59, "highest_plasma_frequency_eV": 0.72, "resistivity_times_mean_free_path_along_best_axis_1e-16_ohm_m2": 70.2, "resistivity_times_mean_free_path_along_worst_axis_1e-16_ohm_m2": 89.7, "spin_polarisation_of_current_percent": 100}, "ground_state": {"method": "r²SCAN", "program": "dft", "energy_above_hull_meV_per_atom": 15, "magnetic_order": "ferromagnetic"}, "notes_on_the_results": {"notes": ["The plasma frequency is 0.59 eV in the ab plane and 0.72 along c, with a root mean square of 0.64.", "The resistivity times λ is 89.7 × 10⁻¹⁶ Ω m² in the ab plane and 70.2 along c, with a harmonic mean of 82.1.", "The mean plasma frequency is 0.64 eV for the majority spin and 0.00 eV for the minority spin, which add in squares. In these sums the two spins have 0.54 and 0.00 states per eV and atom. With one relaxation time, the current's spin polarisation is 100%, in favour of the majority spin.", "The remaining notes are on the crystal's structure and ground state.", "Its Eu has a moment of about 6 μB, which marks it as trivalent, or nearly so. The real trivalent ion has no moment in its ground state, since its orbital moment, which is left out here, cancels its spin. r²SCAN also puts its one empty majority-spin 4f level at or just above the Fermi level, which closes any real gap or makes it far too narrow.", "r²SCAN puts europium's filled 4f states too high, which often closes a gap, and then makes its magnetic order unreliable. In that functional the crystal's electrons nearly fill whole bands, so the real one may well be a semiconductor."]}, "run_times": {"this_property": ["r²SCAN single point with band energies, 8 runs (19 atoms, 432 k-points, spin-polarised): from 43 s (bands at 60 k-points) to 1.7 min (bands at 160 k-points) on 16 vCPUs (Intel Xeon), summing to 10 min.", "BoltzTraP2, band interpolation and Boltzmann transport, 3 runs (19 atoms, 11 bands): from 4 s (60 irreducible k-points) to 6 s (172 irreducible k-points) on 4 vCPUs (AMD EPYC), summing to 14 s.", "Together these used 2.8 vCPU-hours."]}}